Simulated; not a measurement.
{"material": "Ni₃Ge on CdSe(000-1)", "family": "metallic compounds on III–V and II–VI semiconductors", "design": {"semiconductor": "CdSe", "face": "(000-1)", "contact": "Ni3Ge"}, "name": "Ni₃Ge on CdSe(000-1)", "semiconductor": "CdSe", "semiconductor_face": "(000-1)", "contact": "Ni3Ge", "contact_structure": "Cu₃Au type", "contact_space_group": "Pm-3m", "spin": "none, so any magnetic order is left out", "terminating_element": null, "segregated_element": null, "method": "Periodic cells of alternating semiconductor and contact, each with two interfaces and its own orientation of the contact, which takes the strain. The learned potential PET-MAD chose each cell's endings and arrangement. Our DFT code then relaxed all but the semiconductor's middle in r²SCAN (PAW, 480 eV). A barrier joins r²SCAN's Fermi level to the bulk's HSE06 band edges through the electrostatic potential in that middle, with spin–orbit coupling in the valence edge. It is the named face's, and the interface energy is the mean of that face's and the opposite one's. The interface energy is against the bulk semiconductor and the strained contact, whose strain energy is the learned potential's, at the chemical potentials given, which are in the middle of any range that is left free, and against the pure element for any added atoms. That with no reservoir has each cell at the potentials that favour it least, of those that the two crystals allow. A relaxation has settled once its forces are under 0.12 eV/Å and the next step promises under 0.03 eV, or once they are under 0.35 eV/Å and two steps have gained under 0.03 eV.", "check_against_measurements": {"summary": "This method failed its comparison with measurements on such contacts. Against 47 published barriers of cleanly laid contacts on III–V crystals, nearly all pure metals and two on an antimony-covered face, it was 0.30 eV off (root mean square), and 0.19 eV too low on average. The difference between two contacts on one crystal was 0.22 eV off, which is worse than the 0.17 eV of predicting none, though the difference between two semiconductors under one metal did beat that. These compounds, the ordered alloys and interface energies are unchecked. So these values are this method's, and aren't known to be a real contact's.", "properties": {}}, "notes": ["on this polar face the barrier is rough, as the potential's slope in the semiconductor's middle is followed in a straight line to the face", "every interface is clean and at 0 K; the search lets the outer 3 to 4 Å of each crystal mix, which for a reactive metal can take up most or all of the contact, as that may be only 11 Å thick", "the search is short and can miss the lowest arrangement, and the barriers have no image lowering or band bending", "the k-mesh is shifted to leave out the zone's centre, so states at a band's very edge aren't sampled; a negative barrier means that the Fermi level lies in the band, and its size is rough", "VASP supplied the band edges' small steps from the k-mesh to the true extrema, and the spin–orbit shift", "the search could add or remove outer atoms, so the element that meets the contact needn't be the one that usually ends this face", "the comparison with measurements above has no II–VI crystal; in a separate one, electron barriers on ZnS, ZnTe and CdTe were nearly 0.4 eV too low"], "caution": "Some of these results are doubtful; see the notes after them.", "electron_barrier_eV": 0.34, "hole_barrier_eV": 1.08, "hse06_band_gap_eV": 1.41, "interface_energy_J_per_m2": 0.7, "interface_energy_with_no_reservoir_J_per_m2": 1.19, "values_are": "means over the cells", "cells_without_a_result": 0, "barrier_standard_error_eV": 0.1, "barrier_standard_error_is": "from the 0.14 eV by which such a contact's cells usually scatter", "chemical_potentials_against_the_elements_eV": {"Cd": -0.76, "Se": -0.76, "Ni": -0.16, "Ge": -0.49}, "cells": [{"contact_face": "(111)", "contact_strains_percent": [0.4, 0.4], "area_angstrom2": 65.4, "formula": "Cd27Ge22Ni63Se30", "electron_barrier_eV": 0.37, "hole_barrier_eV": 1.05, "interface_energy_J_per_m2": 0.88, "rough_electron_barrier_at_the_opposite_face_eV": -0.4, "k_mesh": [4, 4, 1], "largest_force_eV_per_angstrom": 0.038, "relaxation_settled": true, "thickest_mixed_layer_angstrom": 0.1, "contact_atoms": 85, "contact_atoms_over_3.6_angstrom_from_the_semiconductors": 60, "structure_from_the_learned_potential": {"lattice_angstrom": [[8.692, 0.0, 0.0], [4.346, 7.528, 0.0], [-0.746, -1.298, 40.069]], "species": ["Ge", "Ge", "Ge", "Ni", "Ni", "Ni", "Ni", "Ni", "Ni", "Ni", "Ni", "Ni", "Ge", "Ge", "Ge", "Ni", "Ni", "Ni", "Ni", "Ni", "Ni", "Ni", "Ni", "Ni", "Se", "Se", "Se", "Ge", "Cd", "Cd", "Cd", "Cd", "Se", "Se", "Se", "Se", "Cd", "Cd", "Cd", "Cd", "Se", "Se", "Se", "Se", "Cd", "Cd", "Cd", "Cd", "Se", "Se", "Se", "Se", "Cd", "Cd", "Cd", "Cd", "Se", "Se", "Se", "Se", "Cd", "Cd", "Cd", "Cd", "Se", "Se", "Se", "Se", "Cd", "Cd", "Cd", "Cd", "Se", "Se", "Se", "Se", "Cd", "Cd", "Cd", "Se", "Se", "Se", "Ni", "Ni", "Ni", "Ni", "Ni", "Ni", "Ni", "Ni", "Ni", "Ge", "Ge", "Ge", "Ni", "Ni", "Ni", "Ni", "Ni", "Ni", "Ni", "Ni", "Ni", "Ge", "Ge", "Ge", "Ge", "Ge", "Ge", "Ni", "Ni", "Ni", "Ni", "Ni", "Ni", "Ni", "Ni", "Ni", "Ge", "Ge", "Ge", "Ni", "Ni", "Ni", "Ni", "Ni", "Ni", "Ni", "Ni", "Ni", "Ge", "Ge", "Ge", "Ni", "Ni", "Ni", "Ni", "Ni", "Ni", "Ni", "Ni", "Ni"], "cartesian_positions_angstrom": [[3.646, 1.282, -15.779], [7.984, 3.798, -15.777], [3.646, 6.31, -15.775], [7.972, 1.288, -15.806], [5.822, 2.53, -15.803], [5.822, 0.048, -15.802], [1.482, 0.02, -15.797], [5.824, 5.069, -15.796], [7.971, 6.305, -15.792], [1.474, 2.556, -15.771], [3.63, 3.803, -15.763], [10.169, 5.044, -15.756], [0.732, 1.26, -13.876], [5.124, 3.805, -13.87], [9.419, 6.335, -13.864], [7.263, 2.514, -13.739], [7.238, 0.047, -13.739], [5.113, 1.304, -13.734], [5.113, 6.303, -13.717], [2.906, 0.02, -13.712], [7.263, 5.072, -13.713], [2.915, 2.537, -13.652], [9.436, 3.79, -13.631], [2.921, 5.048, -13.604], [12.406, 6.504, -11.862], [7.795, 3.756, -11.861], [3.766, 1.152, -11.857], [2.193, 3.762, -11.822], [6.721, 3.773, -9.298], [4.26, 0.17, -9.308], [4.264, 7.369, -9.286], [10.876, 3.771, -9.209], [6.526, 1.263, -8.49], [8.766, 5.189, -8.423], [2.014, 1.234, -8.422], [4.464, 4.889, -8.422], [6.519, 1.255, -5.757], [8.692, 5.018, -5.757], [2.173, 1.255, -5.757], [4.346, 5.018, -5.757], [0.0, 0.0, -4.877], [2.173, 3.764, -4.877], [4.346, 0.0, -4.877], [6.519, 3.764, -4.877], [0.0, 0.0, -2.212], [2.173, 3.764, -2.212], [4.346, 0.0, -2.212], [6.519, 3.764, -2.212], [6.519, 1.255, -1.332], [8.692, 5.018, -1.332], [2.173, 1.255, -1.332], [4.346, 5.018, -1.332], [6.519, 1.255, 1.332], [8.692, 5.018, 1.332], [2.173, 1.255, 1.332], [4.346, 5.018, 1.332], [0.0, 0.0, 2.212], [2.173, 3.764, 2.212], [4.346, 0.0, 2.212], [6.519, 3.764, 2.212], [0.0, 0.0, 4.877], [2.173, 3.764, 4.877], [4.346, 0.0, 4.877], [6.519, 3.764, 4.877], [6.519, 1.255, 5.757], [8.692, 5.018, 5.757], [2.173, 1.255, 5.757], [4.346, 5.018, 5.757], [6.481, 0.972, 8.4], [8.69, 5.015, 8.422], [1.936, 1.415, 8.401], [4.601, 5.129, 8.4], [11.014, 4.007, 9.248], [6.655, 3.504, 9.249], [8.393, 7.532, 9.252], [13.03, 7.522, 9.512], [7.216, 2.571, 11.702], [7.31, 7.496, 11.704], [11.53, 4.956, 11.703], [5.739, 5.091, 12.194], [10.231, 7.52, 12.193], [10.09, 2.416, 12.195], [6.51, 3.762, 14.03], [10.853, 3.748, 14.033], [8.697, 7.517, 14.032], [2.173, 1.219, 14.056], [4.317, 5.019, 14.057], [6.533, 1.261, 14.058], [8.665, 2.487, 14.059], [10.881, 6.25, 14.058], [6.515, 6.288, 14.06], [4.34, 2.5, 14.232], [8.686, 5.009, 14.233], [13.033, 7.518, 14.271], [7.951, 3.742, 16.137], [3.605, 3.765, 16.137], [5.806, 2.506, 16.137], [10.152, 5.005, 16.138], [3.614, 1.228, 16.137], [7.959, 6.28, 16.138], [5.81, 7.52, 16.166], [12.3, 6.245, 16.165], [7.953, 1.261, 16.166], [10.137, 2.498, 16.126], [10.14, 7.519, 16.126], [5.791, 5.011, 16.126], [11.584, 5.005, 18.208], [7.244, 7.519, 18.207], [7.24, 2.504, 18.207], [2.894, 2.497, 18.17], [9.411, 3.753, 18.17], [9.413, 1.245, 18.183], [7.24, 5.011, 18.169], [5.067, 6.262, 18.182], [5.066, 3.754, 18.17], [11.585, 7.517, 18.182], [5.069, 1.246, 18.169], [9.414, 6.262, 18.17], [13.037, 7.518, 20.216], [4.344, 2.5, 20.211], [8.691, 5.008, 20.212], [4.342, 5.004, 20.213], [10.86, 6.26, 20.214], [10.861, 3.75, 20.213], [8.69, 7.52, 20.211], [2.17, 1.247, 20.215], [6.516, 6.264, 20.213], [8.691, 2.502, 20.216], [6.519, 3.756, 20.212], [6.517, 1.245, 20.213], [10.14, 2.5, 22.234], [5.794, 5.009, 22.216], [10.139, 7.518, 22.214], [5.792, 7.522, 22.253], [7.97, 1.246, 22.251], [12.312, 6.258, 22.248], [5.794, 2.502, 22.248], [3.616, 3.75, 22.254], [3.615, 1.248, 22.254], [10.138, 5.001, 22.255], [7.964, 6.263, 22.248], [7.971, 3.751, 22.257]]}, "structure_relaxed_in_r2scan": {"lattice_angstrom": [[8.692, 0.0, 0.0], [4.346, 7.528, 0.0], [-0.744, -1.304, 40.065]], "species": ["Ge", "Ge", "Ge", "Ni", "Ni", "Ni", "Ni", "Ni", "Ni", "Ni", "Ni", "Ni", "Ge", "Ge", "Ge", "Ni", "Ni", "Ni", "Ni", "Ni", "Ni", "Ni", "Ni", "Ni", "Se", "Se", "Se", "Ge", "Cd", "Cd", "Cd", "Cd", "Se", "Se", "Se", "Se", "Cd", "Cd", "Cd", "Cd", "Se", "Se", "Se", "Se", "Cd", "Cd", "Cd", "Cd", "Se", "Se", "Se", "Se", "Cd", "Cd", "Cd", "Cd", "Se", "Se", "Se", "Se", "Cd", "Cd", "Cd", "Cd", "Se", "Se", "Se", "Se", "Cd", "Cd", "Cd", "Cd", "Se", "Se", "Se", "Se", "Cd", "Cd", "Cd", "Se", "Se", "Se", "Ni", "Ni", "Ni", "Ni", "Ni", "Ni", "Ni", "Ni", "Ni", "Ge", "Ge", "Ge", "Ni", "Ni", "Ni", "Ni", "Ni", "Ni", "Ni", "Ni", "Ni", "Ge", "Ge", "Ge", "Ge", "Ge", "Ge", "Ni", "Ni", "Ni", "Ni", "Ni", "Ni", "Ni", "Ni", "Ni", "Ge", "Ge", "Ge", "Ni", "Ni", "Ni", "Ni", "Ni", "Ni", "Ni", "Ni", "Ni", "Ge", "Ge", "Ge", "Ni", "Ni", "Ni", "Ni", "Ni", "Ni", "Ni", "Ni", "Ni"], "cartesian_positions_angstrom": [[3.642, 1.29, -15.776], [7.988, 3.8, -15.773], [3.643, 6.308, -15.773], [7.975, 1.29, -15.807], [5.822, 2.528, -15.81], [5.824, 0.042, -15.807], [1.487, 0.022, -15.801], [5.819, 5.07, -15.798], [7.976, 6.298, -15.798], [1.478, 2.559, -15.769], [3.626, 3.797, -15.767], [10.176, 5.035, -15.766], [0.736, 1.269, -13.873], [5.112, 3.801, -13.872], [9.425, 6.324, -13.87], [7.258, 2.526, -13.753], [7.247, 0.051, -13.749], [5.111, 1.293, -13.756], [5.103, 6.317, -13.733], [2.92, 0.016, -13.735], [7.247, 5.064, -13.728], [2.912, 2.536, -13.614], [9.43, 3.803, -13.608], [2.926, 5.053, -13.598], [12.385, 6.461, -11.861], [7.83, 3.756, -11.861], [3.758, 1.164, -11.866], [2.192, 3.791, -11.78], [6.737, 3.769, -9.3], [4.257, 0.181, -9.317], [4.267, 7.361, -9.302], [10.881, 3.774, -9.196], [6.531, 1.257, -8.479], [8.77, 5.202, -8.409], [2.006, 1.232, -8.409], [4.479, 4.883, -8.407], [6.519, 1.255, -5.757], [8.692, 5.018, -5.757], [2.173, 1.255, -5.757], [4.346, 5.018, -5.757], [0.0, 0.0, -4.877], [2.173, 3.764, -4.877], [4.346, 0.0, -4.877], [6.519, 3.764, -4.877], [0.0, 0.0, -2.212], [2.173, 3.764, -2.212], [4.346, 0.0, -2.212], [6.519, 3.764, -2.212], [6.519, 1.255, -1.332], [8.692, 5.018, -1.332], [2.173, 1.255, -1.332], [4.346, 5.018, -1.332], [6.519, 1.255, 1.332], [8.692, 5.018, 1.332], [2.173, 1.255, 1.332], [4.346, 5.018, 1.332], [0.0, 0.0, 2.212], [2.173, 3.764, 2.212], [4.346, 0.0, 2.212], [6.519, 3.764, 2.212], [0.0, 0.0, 4.877], [2.173, 3.764, 4.877], [4.346, 0.0, 4.877], [6.519, 3.764, 4.877], [6.519, 1.255, 5.757], [8.692, 5.018, 5.757], [2.173, 1.255, 5.757], [4.346, 5.018, 5.757], [6.467, 0.963, 8.413], [8.689, 5.016, 8.428], [1.938, 1.434, 8.411], [4.614, 5.116, 8.411], [11.019, 4.016, 9.239], [6.66, 3.498, 9.236], [8.386, 7.532, 9.239], [13.034, 7.521, 9.488], [7.214, 2.585, 11.73], [7.318, 7.501, 11.731], [11.525, 4.952, 11.732], [5.747, 5.081, 12.198], [10.211, 7.528, 12.198], [10.095, 2.438, 12.198], [6.509, 3.768, 14.054], [10.852, 3.742, 14.06], [8.704, 7.519, 14.06], [2.172, 1.228, 14.067], [4.327, 5.018, 14.076], [6.529, 1.255, 14.077], [8.676, 2.491, 14.079], [10.875, 6.256, 14.071], [6.512, 6.28, 14.079], [4.342, 2.502, 14.235], [8.687, 5.011, 14.238], [13.034, 7.52, 14.259], [7.95, 3.746, 16.15], [3.604, 3.771, 16.152], [5.806, 2.508, 16.148], [10.152, 5.008, 16.15], [3.611, 1.232, 16.148], [7.956, 6.286, 16.152], [5.806, 7.523, 16.173], [12.3, 6.252, 16.173], [7.952, 1.265, 16.176], [10.136, 2.498, 16.131], [10.141, 7.52, 16.131], [5.789, 5.013, 16.131], [11.586, 5.007, 18.208], [7.242, 7.52, 18.208], [7.24, 2.501, 18.209], [2.894, 2.499, 18.172], [9.412, 3.754, 18.171], [9.414, 1.247, 18.186], [7.24, 5.01, 18.172], [5.068, 6.262, 18.183], [5.068, 3.756, 18.171], [11.584, 7.516, 18.185], [5.069, 1.246, 18.169], [9.415, 6.264, 18.172], [13.036, 7.516, 20.214], [4.346, 2.498, 20.21], [8.691, 5.008, 20.21], [4.343, 5.002, 20.216], [10.861, 6.259, 20.218], [10.863, 3.75, 20.215], [8.69, 7.519, 20.212], [2.172, 1.246, 20.218], [6.518, 6.264, 20.216], [8.691, 2.501, 20.219], [6.52, 3.755, 20.214], [6.518, 1.245, 20.216], [10.14, 2.497, 22.234], [5.795, 5.007, 22.217], [10.14, 7.515, 22.215], [5.793, 7.521, 22.254], [7.971, 1.243, 22.255], [12.313, 6.256, 22.251], [5.798, 2.501, 22.251], [3.617, 3.746, 22.257], [3.617, 1.245, 22.253], [10.14, 4.999, 22.254], [7.965, 6.262, 22.252], [7.972, 3.75, 22.257]]}}, {"contact_face": "(100)", "contact_strains_percent": [6.5, 2.5], "area_angstrom2": 81.8, "formula": "Cd34Ge24Ni84Se40", "electron_barrier_eV": 0.31, "hole_barrier_eV": 1.1, "interface_energy_J_per_m2": 0.52, "rough_electron_barrier_at_the_opposite_face_eV": -0.48, "depth_of_the_deepest_atom_whose_bonding_differs_from_the_bulks_angstrom": 3.4, "k_mesh": [4, 4, 1], "largest_force_eV_per_angstrom": 0.027, "relaxation_settled": true, "thickest_mixed_layer_angstrom": 0.0, "contact_atoms": 108, "contact_atoms_over_3.6_angstrom_from_the_semiconductors": 74, "structure_from_the_learned_potential": {"lattice_angstrom": [[6.519, 3.764, 0.0], [-8.692, 7.528, 0.0], [-0.255, -2.812, 40.585]], "species": ["Ni", "Ni", "Ni", "Ni", "Ni", "Ni", "Ge", "Ge", "Ge", "Ge", "Ge", "Ge", "Ni", "Ni", "Ni", "Ni", "Ni", "Ni", "Ni", "Ni", "Ni", "Ni", "Ni", "Ni", "Se", "Se", "Se", "Se", "Se", "Se", "Cd", "Cd", "Cd", "Cd", "Cd", "Se", "Se", "Se", "Se", "Se", "Cd", "Cd", "Cd", "Cd", "Cd", "Se", "Se", "Se", "Se", "Se", "Cd", "Cd", "Cd", "Cd", "Cd", "Se", "Se", "Se", "Se", "Se", "Cd", "Cd", "Cd", "Cd", "Cd", "Se", "Se", "Se", "Se", "Se", "Cd", "Cd", "Cd", "Cd", "Cd", "Se", "Se", "Se", "Se", "Se", "Cd", "Cd", "Cd", "Cd", "Cd", "Se", "Se", "Se", "Se", "Se", "Cd", "Cd", "Cd", "Cd", "Se", "Se", "Se", "Se", "Ni", "Ni", "Ni", "Ni", "Ni", "Ni", "Ni", "Ni", "Ni", "Ni", "Ni", "Ni", "Ge", "Ge", "Ge", "Ni", "Ge", "Ge", "Ge", "Ni", "Ni", "Ni", "Ni", "Ni", "Ni", "Ni", "Ni", "Ni", "Ni", "Ni", "Ni", "Ni", "Ni", "Ni", "Ni", "Ni", "Ni", "Ni", "Ni", "Ni", "Ni", "Ni", "Ge", "Ge", "Ge", "Ge", "Ge", "Ge", "Ni", "Ni", "Ni", "Ni", "Ni", "Ni", "Ni", "Ni", "Ni", "Ni", "Ni", "Ni", "Ni", "Ni", "Ni", "Ni", "Ni", "Ni", "Ge", "Ge", "Ge", "Ge", "Ge", "Ge", "Ni", "Ni", "Ni", "Ni", "Ni", "Ni", "Ni", "Ni", "Ni", "Ni", "Ni", "Ni"], "cartesian_positions_angstrom": [[1.41, 5.766, -14.99], [3.23, 2.621, -14.982], [-0.398, 8.907, -14.979], [-1.831, 3.892, -14.976], [-3.651, 7.028, -14.972], [-0.023, 0.748, -14.972], [3.963, 5.141, -14.937], [-4.374, 4.519, -14.934], [0.685, 3.254, -14.927], [-1.122, 6.389, -14.925], [-2.928, 9.526, -14.922], [-6.192, 7.651, -14.921], [2.321, 4.21, -13.359], [0.521, 7.325, -13.347], [-4.571, 8.603, -13.311], [3.041, 6.704, -13.319], [-0.937, 2.312, -13.312], [-1.295, 10.456, -13.31], [-2.754, 5.458, -13.312], [4.851, 3.572, -13.303], [-5.286, 6.077, -13.298], [-0.201, 4.832, -13.277], [-2.02, 7.964, -13.287], [1.602, 1.694, -13.284], [-1.856, 3.88, -11.893], [-0.027, 0.721, -11.879], [-3.675, 7.046, -11.875], [1.446, 5.77, -11.859], [-0.359, 8.853, -11.858], [3.204, 2.691, -11.859], [2.209, 3.759, -9.401], [-0.009, 7.583, -9.358], [-4.298, 7.501, -9.234], [0.009, 0.068, -9.222], [-2.109, 3.798, -9.195], [2.222, 1.26, -8.445], [-4.331, 4.99, -8.442], [-2.17, 8.838, -8.44], [4.326, 5.044, -8.444], [0.069, 5.068, -8.466], [2.173, 1.255, -5.757], [-4.346, 5.018, -5.757], [-2.173, 8.782, -5.757], [4.346, 5.018, -5.757], [0.0, 5.018, -5.757], [-4.346, 7.528, -4.877], [-2.173, 3.764, -4.877], [0.0, 7.528, -4.877], [0.0, 0.0, -4.877], [2.173, 3.764, -4.877], [-4.346, 7.528, -2.212], [-2.173, 3.764, -2.212], [0.0, 7.528, -2.212], [0.0, 0.0, -2.212], [2.173, 3.764, -2.212], [2.173, 1.255, -1.332], [-4.346, 5.018, -1.332], [-2.173, 8.782, -1.332], [4.346, 5.018, -1.332], [0.0, 5.018, -1.332], [2.173, 1.255, 1.332], [-4.346, 5.018, 1.332], [-2.173, 8.782, 1.332], [4.346, 5.018, 1.332], [0.0, 5.018, 1.332], [-4.346, 7.528, 2.212], [-2.173, 3.764, 2.212], [0.0, 7.528, 2.212], [0.0, 0.0, 2.212], [2.173, 3.764, 2.212], [-4.346, 7.528, 4.877], [-2.173, 3.764, 4.877], [0.0, 7.528, 4.877], [0.0, 0.0, 4.877], [2.173, 3.764, 4.877], [2.173, 1.255, 5.757], [-4.346, 5.018, 5.757], [-2.173, 8.782, 5.757], [4.346, 5.018, 5.757], [0.0, 5.018, 5.757], [2.203, 1.265, 8.367], [-4.453, 5.009, 8.43], [-2.095, 8.694, 8.445], [4.332, 5.022, 8.422], [0.039, 5.191, 8.39], [0.018, 7.566, 9.474], [0.015, -0.001, 9.217], [-2.109, 3.793, 9.202], [2.122, 3.751, 9.316], [-4.39, 7.516, 9.377], [-1.356, 3.567, 11.67], [0.59, 0.436, 11.728], [1.61, 3.182, 11.853], [-5.244, 7.379, 11.89], [4.222, 4.709, 12.43], [-4.074, 4.338, 12.466], [-0.612, 6.179, 12.481], [-2.512, 9.094, 12.49], [-0.438, 2.018, 13.696], [2.081, 1.362, 13.766], [-7.313, 6.433, 13.814], [0.258, 4.47, 13.814], [-2.287, 5.145, 13.859], [-3.005, 2.654, 13.857], [5.336, 3.265, 13.886], [0.979, 7.053, 13.945], [-1.551, 7.666, 13.994], [-4.835, 5.85, 13.992], [-4.086, 8.29, 14.03], [2.776, 3.891, 14.042], [0.449, 0.474, 15.479], [-1.345, 3.556, 15.487], [0.066, 8.65, 15.53], [1.101, 2.892, 15.503], [1.858, 5.476, 15.519], [3.671, 2.31, 15.53], [-3.164, 6.689, 15.549], [-5.792, 7.388, 15.561], [4.51, 4.896, 15.554], [-0.644, 6.042, 15.566], [-3.865, 4.182, 15.572], [-2.408, 9.304, 15.594], [0.268, 4.503, 17.221], [-1.547, 7.66, 17.2], [5.318, 3.286, 17.223], [-2.999, 2.632, 17.23], [-4.813, 5.786, 17.192], [2.058, 1.408, 17.256], [2.789, 3.903, 17.155], [0.978, 7.04, 17.202], [-7.349, 6.432, 17.264], [-0.459, 2.017, 17.264], [-2.265, 5.13, 17.228], [-4.083, 8.294, 17.189], [1.181, 2.979, 18.918], [-0.641, 6.094, 18.896], [-2.468, 9.223, 18.897], [4.403, 4.829, 18.909], [-3.915, 4.217, 18.896], [-5.693, 7.351, 18.902], [1.891, 5.461, 18.894], [0.084, 8.6, 18.898], [0.436, 0.449, 18.916], [-1.371, 3.585, 18.909], [-3.181, 6.724, 18.893], [3.702, 2.338, 18.897], [0.256, 4.532, 20.592], [-1.551, 7.663, 20.578], [5.331, 3.27, 20.586], [-3.004, 2.648, 20.582], [-4.81, 5.78, 20.586], [2.073, 1.388, 20.584], [2.794, 3.9, 20.6], [0.984, 7.032, 20.584], [-7.344, 6.404, 20.577], [-0.467, 2.018, 20.582], [-2.28, 5.157, 20.58], [-4.086, 8.291, 20.589], [1.164, 2.956, 22.266], [-0.65, 6.099, 22.266], [-2.454, 9.23, 22.264], [4.426, 4.842, 22.266], [-3.906, 4.211, 22.265], [-5.716, 7.346, 22.265], [1.888, 5.47, 22.276], [0.078, 8.602, 22.272], [0.444, 0.446, 22.271], [-1.372, 3.586, 22.272], [-3.18, 6.72, 22.273], [3.702, 2.327, 22.276], [0.255, 4.529, 23.949], [-1.555, 7.663, 23.951], [5.33, 3.269, 23.952], [-3.003, 2.646, 23.954], [-4.812, 5.777, 23.948], [2.07, 1.386, 23.951], [2.794, 3.899, 23.957], [0.979, 7.038, 23.96], [-7.347, 6.406, 23.955], [-0.466, 2.016, 23.95], [-2.278, 5.152, 23.956], [-4.085, 8.284, 23.959]]}, "structure_relaxed_in_r2scan": {"lattice_angstrom": [[6.519, 3.764, 0.0], [-8.692, 7.528, 0.0], [-0.241, -2.807, 40.549]], "species": ["Ni", "Ni", "Ni", "Ni", "Ni", "Ni", "Ge", "Ge", "Ge", "Ge", "Ge", "Ge", "Ni", "Ni", "Ni", "Ni", "Ni", "Ni", "Ni", "Ni", "Ni", "Ni", "Ni", "Ni", "Se", "Se", "Se", "Se", "Se", "Se", "Cd", "Cd", "Cd", "Cd", "Cd", "Se", "Se", "Se", "Se", "Se", "Cd", "Cd", "Cd", "Cd", "Cd", "Se", "Se", "Se", "Se", "Se", "Cd", "Cd", "Cd", "Cd", "Cd", "Se", "Se", "Se", "Se", "Se", "Cd", "Cd", "Cd", "Cd", "Cd", "Se", "Se", "Se", "Se", "Se", "Cd", "Cd", "Cd", "Cd", "Cd", "Se", "Se", "Se", "Se", "Se", "Cd", "Cd", "Cd", "Cd", "Cd", "Se", "Se", "Se", "Se", "Se", "Cd", "Cd", "Cd", "Cd", "Se", "Se", "Se", "Se", "Ni", "Ni", "Ni", "Ni", "Ni", "Ni", "Ni", "Ni", "Ni", "Ni", "Ni", "Ni", "Ge", "Ge", "Ge", "Ni", "Ge", "Ge", "Ge", "Ni", "Ni", "Ni", "Ni", "Ni", "Ni", "Ni", "Ni", "Ni", "Ni", "Ni", "Ni", "Ni", "Ni", "Ni", "Ni", "Ni", "Ni", "Ni", "Ni", "Ni", "Ni", "Ni", "Ge", "Ge", "Ge", "Ge", "Ge", "Ge", "Ni", "Ni", "Ni", "Ni", "Ni", "Ni", "Ni", "Ni", "Ni", "Ni", "Ni", "Ni", "Ni", "Ni", "Ni", "Ni", "Ni", "Ni", "Ge", "Ge", "Ge", "Ge", "Ge", "Ge", "Ni", "Ni", "Ni", "Ni", "Ni", "Ni", "Ni", "Ni", "Ni", "Ni", "Ni", "Ni"], "cartesian_positions_angstrom": [[1.398, 5.767, -14.97], [3.218, 2.616, -14.962], [-0.407, 8.902, -14.96], [-1.839, 3.886, -14.956], [-3.661, 7.024, -14.954], [-0.035, 0.754, -14.953], [3.955, 5.142, -14.929], [-4.384, 4.517, -14.927], [0.675, 3.253, -14.919], [-1.13, 6.39, -14.917], [-2.937, 9.523, -14.917], [-6.2, 7.652, -14.917], [2.316, 4.205, -13.33], [0.509, 7.329, -13.314], [-4.575, 8.596, -13.292], [3.03, 6.702, -13.294], [-0.946, 2.31, -13.282], [-1.307, 10.458, -13.293], [-2.762, 5.456, -13.29], [4.843, 3.567, -13.28], [-5.296, 6.077, -13.275], [-0.204, 4.833, -13.253], [-2.024, 7.962, -13.256], [1.597, 1.696, -13.256], [-1.863, 3.881, -11.901], [-0.038, 0.724, -11.883], [-3.68, 7.035, -11.876], [1.435, 5.77, -11.853], [-0.378, 8.874, -11.854], [3.21, 2.668, -11.854], [2.206, 3.795, -9.446], [0.019, 7.559, -9.395], [-4.321, 7.532, -9.249], [0.017, 0.043, -9.23], [-2.13, 3.796, -9.201], [2.211, 1.288, -8.436], [-4.339, 5.008, -8.431], [-2.153, 8.817, -8.434], [4.332, 5.039, -8.432], [0.062, 5.062, -8.449], [2.173, 1.255, -5.757], [-4.346, 5.018, -5.757], [-2.173, 8.782, -5.757], [4.346, 5.018, -5.757], [0.0, 5.018, -5.757], [-4.346, 7.528, -4.877], [-2.173, 3.764, -4.877], [0.0, 7.528, -4.877], [0.0, 0.0, -4.877], [2.173, 3.764, -4.877], [-4.346, 7.528, -2.212], [-2.173, 3.764, -2.212], [0.0, 7.528, -2.212], [0.0, 0.0, -2.212], [2.173, 3.764, -2.212], [2.173, 1.255, -1.332], [-4.346, 5.018, -1.332], [-2.173, 8.782, -1.332], [4.346, 5.018, -1.332], [0.0, 5.018, -1.332], [2.173, 1.255, 1.332], [-4.346, 5.018, 1.332], [-2.173, 8.782, 1.332], [4.346, 5.018, 1.332], [0.0, 5.018, 1.332], [-4.346, 7.528, 2.212], [-2.173, 3.764, 2.212], [0.0, 7.528, 2.212], [0.0, 0.0, 2.212], [2.173, 3.764, 2.212], [-4.346, 7.528, 4.877], [-2.173, 3.764, 4.877], [0.0, 7.528, 4.877], [0.0, 0.0, 4.877], [2.173, 3.764, 4.877], [2.173, 1.255, 5.757], [-4.346, 5.018, 5.757], [-2.173, 8.782, 5.757], [4.346, 5.018, 5.757], [0.0, 5.018, 5.757], [2.193, 1.262, 8.382], [-4.449, 5.015, 8.449], [-2.112, 8.689, 8.47], [4.312, 5.011, 8.45], [0.033, 5.172, 8.406], [0.01, 7.557, 9.444], [0.001, -0.01, 9.205], [-2.124, 3.787, 9.197], [2.111, 3.743, 9.341], [-4.398, 7.516, 9.39], [-1.365, 3.57, 11.684], [0.584, 0.432, 11.731], [1.6, 3.188, 11.91], [-5.245, 7.382, 11.927], [4.219, 4.71, 12.442], [-4.076, 4.348, 12.468], [-0.587, 6.156, 12.481], [-2.513, 9.097, 12.501], [-0.472, 2.007, 13.676], [2.073, 1.348, 13.78], [-7.327, 6.41, 13.807], [0.258, 4.494, 13.83], [-2.283, 5.153, 13.847], [-3.012, 2.677, 13.838], [5.335, 3.262, 13.896], [0.983, 7.056, 13.937], [-1.536, 7.646, 13.974], [-4.824, 5.839, 13.995], [-4.06, 8.288, 14.043], [2.793, 3.914, 14.068], [0.463, 0.478, 15.488], [-1.341, 3.561, 15.493], [0.066, 8.655, 15.543], [1.087, 2.89, 15.51], [1.856, 5.488, 15.536], [3.646, 2.286, 15.528], [-3.16, 6.685, 15.561], [-5.791, 7.368, 15.577], [4.528, 4.921, 15.559], [-0.652, 6.053, 15.582], [-3.858, 4.18, 15.584], [-2.389, 9.293, 15.603], [0.276, 4.505, 17.216], [-1.545, 7.662, 17.218], [5.314, 3.284, 17.195], [-2.999, 2.627, 17.238], [-4.806, 5.784, 17.204], [2.062, 1.411, 17.255], [2.795, 3.902, 17.137], [0.981, 7.044, 17.21], [-7.344, 6.432, 17.274], [-0.454, 2.024, 17.276], [-2.26, 5.132, 17.23], [-4.081, 8.291, 17.181], [1.192, 2.989, 18.916], [-0.636, 6.086, 18.892], [-2.48, 9.233, 18.892], [4.404, 4.813, 18.905], [-3.912, 4.22, 18.895], [-5.686, 7.354, 18.9], [1.894, 5.454, 18.896], [0.086, 8.6, 18.904], [0.426, 0.446, 18.91], [-1.369, 3.588, 18.912], [-3.184, 6.729, 18.897], [3.705, 2.343, 18.892], [0.256, 4.532, 20.596], [-1.549, 7.666, 20.566], [5.334, 3.271, 20.593], [-2.999, 2.646, 20.571], [-4.808, 5.778, 20.589], [2.071, 1.386, 20.57], [2.797, 3.898, 20.605], [0.987, 7.032, 20.578], [-7.341, 6.407, 20.568], [-0.462, 2.02, 20.571], [-2.276, 5.159, 20.578], [-4.086, 8.293, 20.59], [1.166, 2.949, 22.268], [-0.651, 6.106, 22.268], [-2.449, 9.227, 22.264], [4.428, 4.85, 22.266], [-3.901, 4.205, 22.266], [-5.72, 7.352, 22.267], [1.89, 5.473, 22.255], [0.077, 8.603, 22.25], [0.448, 0.45, 22.25], [-1.372, 3.586, 22.25], [-3.177, 6.724, 22.251], [3.699, 2.325, 22.255], [0.259, 4.53, 23.934], [-1.554, 7.666, 23.948], [5.331, 3.271, 23.933], [-2.999, 2.644, 23.947], [-4.808, 5.778, 23.934], [2.075, 1.388, 23.95], [2.796, 3.901, 23.946], [0.982, 7.04, 23.95], [-7.346, 6.408, 23.945], [-0.463, 2.018, 23.943], [-2.275, 5.152, 23.947], [-4.082, 8.287, 23.951]]}}], "notes_on_the_results": {"notes": ["in cells 1 and 2 the two interfaces together are rich in the semiconductor's anions, as the search could choose among a face's endings and add atoms; a real contact with fewer to draw on could have another barrier", "the search could add or remove atoms at the chemical potentials given, as if from a reservoir, and the interface energy includes what that gained; had the two crystals been their only source, with pure elements left over, the same cells would give 1.19 J/m², or less if those elements reacted in turn", "the calculated gap is 0.2 to 0.4 eV narrower than the measured one"]}, "run_times": ["structure search with the learned potential PET-MAD, 2 runs (142 to 182 atoms): 560 to 1,605 s each on 16 vCPUs (AMD EPYC).", "r²SCAN relaxation in our DFT code, 2 runs (142 to 182 atoms): 401 to 694 s each on 16 vCPUs (Intel Xeon).", "r²SCAN single point in our DFT code (142 atoms): 645 s on 60 vCPUs (AMD EPYC).", "r²SCAN single point in our DFT code (182 atoms): 324 s on 60 vCPUs (AMD EPYC)."]}